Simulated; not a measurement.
{"formula": "Nb3Fe8Rh", "space_group": "P3m1", "property": "electric field gradients and quadrupole couplings", "method": {"name": "r²SCAN", "program": "dft", "known_error": "In our tests on 74 crystals, none a known magnet or with a U, 83 quadrupole couplings lay typically 10% from the measured ones, but small ones can be far off, and in four salts with nearly degenerate d orbitals Fe's Mössbauer splittings were mostly 1.6 to 3 times too large."}, "notes": ["The gradients are for atoms at rest. Vzz is the tensor's principal value of largest size. A coupling is the size of eQVzz/h, for the isotope's tabulated quadrupole moment Q (Stone, IAEA, INDC(NDS)-0833, 2021). A site's number counts its element's sites in the structure's order.", "The gradients are those of the magnetic state, whose order, uneven filling of the orbitals or slight distortion can give a site a gradient or an asymmetry that the structure's symmetry forbids. Where it makes a site's atoms differ, the largest is given. An NQR line leaves out the hyperfine field of that order, which would split it.", "The remaining notes are on the crystal's structure and ground state.", "r²SCAN puts the magnetic metals Cr, Fe and Co too low in energy beside many of their compounds, so one that has been made can seem unstable, most of all where that element is among its competing phases.", "r²SCAN can give a metal moments that are too large, or that the real one lacks, and can choose the wrong order."], "caution": "Some of these results are doubtful; see the notes after them.", "structure": {"cell": {"a": 4.84, "c": 7.896}, "sites": [["Nb", "1a", 0, 0, 0], ["Nb", "1a", 0, 0, 0.3913], ["Nb", "1b", "1/3", "2/3", 0.5333], ["Fe", "1c", "2/3", "1/3", 0.4508], ["Fe", "1c", "2/3", "1/3", 0.9524], ["Fe", "3d", 0.4972, 0.5028, 0.2028], ["Fe", "3d", 0.835, 0.165, 0.703], ["Rh", "1b", "1/3", "2/3", 0.9018]], "relaxed_in": "r²SCAN", "starting_structure": "a calculated one from the Alexandria database"}, "values": {"sites": {"Nb1": {"Vzz_1e21_V_per_m2": 0.71, "asymmetry": 0.0, "Vzz_axis": "along c", "isotope": "93Nb", "quadrupole_coupling_size_MHz": 5.51, "highest_NQR_line_MHz": 0.919}, "Nb2": {"Vzz_1e21_V_per_m2": -0.12, "asymmetry": 0.0, "Vzz_axis": "along c (towards a neighbouring Nb)", "isotope": "93Nb", "quadrupole_coupling_size_MHz": 0.949, "highest_NQR_line_MHz": 0.158}, "Nb3": {"Vzz_1e21_V_per_m2": 0.7, "asymmetry": 0.0, "Vzz_axis": "along c (towards a neighbouring Rh)", "isotope": "93Nb", "quadrupole_coupling_size_MHz": 5.44, "highest_NQR_line_MHz": 0.907}, "Fe1": {"Vzz_1e21_V_per_m2": -5.93, "asymmetry": 0.0}, "Fe2": {"Vzz_1e21_V_per_m2": -5.17, "asymmetry": 0.0}, "Fe3": {"Vzz_1e21_V_per_m2": -4.66, "asymmetry": 0.33}, "Fe4": {"Vzz_1e21_V_per_m2": -3.97, "asymmetry": 0.65}, "Rh": {"Vzz_1e21_V_per_m2": -0.17, "asymmetry": 0.0}}}, "ground_state": {"method": "r²SCAN", "program": "dft", "energy_above_hull_meV_per_atom": 62, "magnetic_order": "ferrimagnetic"}, "notes_on_the_results": {"notes": ["By Löwdin's projections, Nb1's d orbitals hold 4.36 electrons, and dxy + dx²−y² − (dxz + dyz)/2 − dz² is −0.04, with z along the axis of Vzz; Nb2's d orbitals hold 4.41 electrons, and dxy + dx²−y² − (dxz + dyz)/2 − dz² is +0.03, with z along the axis of Vzz; Nb3's d orbitals hold 4.39 electrons, and dxy + dx²−y² − (dxz + dyz)/2 − dz² is +0.05, with z along the axis of Vzz. These counts move charge from anions to cations, so they compare only between sites with like neighbours, and to about 0.03 electron. A positive imbalance makes Vzz more positive, but uneven p orbitals, which aren't counted, often outweigh it.", "At Fe1, Fe2, Fe3, Fe4 and Rh, a coarser mesh of k-points may change the gradient by up to a quarter, or by 0.04 × 10²¹ V/m² where it is small."]}, "run_times": {"this_property": ["r²SCAN single point with electric field gradients, 2 runs (12 atoms, spin-polarised): 1.7 min (700 k-points) and 2.8 min (1,352 k-points) on 16 vCPUs (Intel Xeon).", "r²SCAN single point (12 atoms, 800 k-points, spin-polarised): 1.8 min on 16 vCPUs (Intel Xeon).", "Together these used 1.7 vCPU-hours."]}}